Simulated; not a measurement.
{"material": "Fe(110) on BeO(10−10) (wurtzite structure)", "family": "metal films on oxides and halides", "design": {"metal": "Fe(110)", "substrate": "BeO(10-10)"}, "interface": "Fe(110) on BeO(10−10) (wurtzite structure)", "metal_structure": "bcc", "model": "A clean film on a clean face, at 0 K. It is strained to a common cell with at least six of its atoms to a layer, and never to a smaller one or a multiple of that, even where the two lattices match, so it usually meets the face at many different sites. The work of adhesion is the work to part them, or twice the metal's surface energy if that is less. The contact angle follows from it by the Young–Dupré equation.", "method": "r²SCAN+rVV10 with PAW at 450 eV, in the DFT code. The learned potential PET-MAD searched for the face's reconstruction and the film's placing, and DFT relaxed the lowest that it found, with the ceramic's lower half held and the film's outer layers rigid. There is no dipole correction. Each material's crystal and surface energy, and an insulator's band edges, were calculated once beforehand, and aren't among this design's timed runs.", "check_against_measurements": {"summary": "The work of adhesion was compared with published wetting, mostly read at second hand (Harding 1970, Ogino 1973, Li 1992, Gladkikh 2015, and others). Nearly all is of liquid drops, whose works were divided by 0.78, the median ratio of the liquids' measured tensions to the calculated surface energies. On 46 pairs, changes were 0.73 J/m² off, against 0.84 for predicting none, but changes of substrate alone were no better than predicting none, and Fe, Co and Ni on silica came out about 1 J/m² too low. So the least change is supported only for a change of metal. A single contact angle, fitted to all pairs, does better, at 0.60. Pairs that reacted in the laboratory were left out, though some are allowed here, such as Ti on MgO. The angle was not scored, and the height and the barrier are unchecked. Three pairs that were found later, on Y₂O₃ and BaTiO₃, were missed by 0.4 to 0.6 J/m², and leave those figures nearly as they are. Only 16 of the listed crystals were compared, so the rest are unchecked, as are films of Sb, Bi and compounds.", "properties": {"work of adhesion": {"bar": "missed, with an error in a change of 0.73 J/m² where at most 0.45 was allowed, and 73% of signs right where 80% were needed", "least_change_taken_as_resolved": "0.8 J/m²"}}, "failed": {"a work of adhesion's change between two substrates": "an error in a change of 0.68 J/m², against a bar of 0.45 and 0.60 for predicting no change"}}, "warnings": ["PET-MAD has no spin and distorts iron films, so this placing is little better than random. A defect left in the film can lower the work by about 0.25 J/m².", "The pair was screened for reactions by a potential with no spin, which can miss this metal's."], "caution": "Some of these results are doubtful; see the notes after them.", "work_of_adhesion_J_per_m2": 1.21, "work_to_part_J_per_m2": 1.21, "work_to_part_before_sides_relax_J_per_m2": 2.08, "work_to_part_by_PET_MAD_J_per_m2": 1.73, "given_back_as_sides_relax_J_per_m2": {"film": 0.34, "ceramic": 0.53}, "contact_angle_degrees": 125, "metal_surface_energy_J_per_m2": 2.84, "ceramic_surface_energy_mean_of_both_faces_J_per_m2": 1.71, "first_layer_above_highest_ceramic_atom_angstrom": 2.16, "first_layer_to_nearest_ceramic_atom": {"Fe–Be": {"least_angstrom": 2.52, "mean_angstrom": 2.65, "film_atoms": 8, "film_atoms_near_the_least": 8, "near_means_within_angstrom": 0.35}, "Fe–O": {"least_angstrom": 2.0, "mean_angstrom": 2.52, "film_atoms": 8, "film_atoms_near_the_least": 4, "near_means_within_angstrom": 0.35}}, "in_the_top_angstrom_of_a_cell_of_the_bare_face": "2 O and 2 Be", "area_angstrom2": 46.9, "film_principal_strains": [0.0419, -0.0239], "angle_as_laid_between_film_shortest_in_plane_bond_and_face_shortest_repeat_degrees": 13.1, "k_mesh": [5, 3, 1], "electron_barrier_with_HSE06_edges_eV": 4.99, "ceramic_HSE06_gap_on_its_mesh_eV": 9.63, "barrier_range_over_the_middle_atoms_eV": 0.53, "barrier_definition": "The bulk's HSE06 conduction edge, lined up on the electrostatic potential at the slab's middle atoms, less the slab's r²SCAN+rVV10 Fermi level. The range is the span of those atoms' line-ups. That span is between single sites of a thin, relaxed slab, and isn't the mean's error. In 173 test designs the innermost atoms alone moved the mean by at most about 0.25 eV.", "bulk_HSE06_and_r2SCAN_edges_seconds_on_16_CPUs": 11, "structure_relaxed_by_PET_MAD": {"cell_angstrom": [[2.687, 4.362, 0.0], [-8.06, 4.362, 0.0], [0.0, 0.0, 26.316]], "elements": ["Be", "Be", "Be", "Be", "O", "O", "O", "O", "Be", "Be", "Be", "Be", "O", "O", "O", "O", "Be", "Be", "Be", "Be", "O", "O", "O", "O", "Be", "Be", "Be", "Be", "O", "O", "O", "O", "Be", "Be", "Be", "Be", "O", "O", "O", "O", "Be", "Be", "Be", "Be", "O", "O", "O", "O", "Be", "Be", "Be", "Be", "O", "O", "O", "O", "Be", "Be", "Be", "Be", "O", "O", "O", "O", "Fe", "Fe", "Fe", "Fe", "Fe", "Fe", "Fe", "Fe", "Fe", "Fe", "Fe", "Fe", "Fe", "Fe", "Fe", "Fe", "Fe", "Fe", "Fe", "Fe", "Fe", "Fe", "Fe", "Fe", "Fe", "Fe", "Fe", "Fe", "Fe", "Fe", "Fe", "Fe"], "positions_angstrom": [[-2.687, 3.52, 5.75], [-0.0, 3.52, 5.75], [-5.374, 3.52, 5.75], [-5.374, 7.883, 5.75], [-2.688, 6.415, 5.5], [-2.688, 2.053, 5.5], [-5.374, 6.415, 5.5], [-0.001, 2.053, 5.5], [-4.031, 5.857, 6.079], [-1.344, 5.857, 6.079], [-6.717, 5.857, 6.079], [-1.344, 1.495, 6.079], [-6.718, 4.211, 6.15], [-4.031, 4.211, 6.15], [1.342, 4.211, 6.15], [-1.344, 4.211, 6.15], [-4.03, 4.408, 7.84], [-1.344, 4.408, 7.84], [-6.717, 4.408, 7.84], [1.343, 4.408, 7.84], [-4.03, 6.016, 7.819], [-1.344, 6.016, 7.819], [-6.717, 6.016, 7.819], [-1.344, 1.653, 7.819], [-2.687, 6.549, 8.544], [-2.687, 2.186, 8.544], [-5.373, 6.549, 8.544], [-0.0, 2.186, 8.544], [-5.373, 3.834, 8.544], [-2.687, 3.834, 8.544], [-5.373, 8.196, 8.544], [-0.0, 3.834, 8.544], [-2.686, 4.375, 10.111], [-0.0, 4.365, 10.116], [-5.375, 4.382, 10.113], [-0.002, 0.01, 10.115], [-2.686, 6.011, 10.152], [-2.688, 1.638, 10.151], [-5.368, 6.014, 10.147], [-0.003, 1.642, 10.144], [-4.028, 6.581, 10.848], [-4.028, 2.21, 10.836], [1.342, 2.194, 10.844], [-1.342, 2.189, 10.842], [-6.718, 3.845, 10.862], [-4.031, 3.836, 10.841], [1.346, 3.829, 10.856], [-1.346, 3.814, 10.848], [-4.027, 3.722, 12.484], [-1.35, 3.678, 12.493], [-6.713, 3.724, 12.522], [1.334, 3.672, 12.506], [-4.019, 6.462, 12.552], [-1.334, 6.45, 12.534], [-6.73, 6.403, 12.515], [-1.343, 2.048, 12.569], [-2.671, 5.833, 13.134], [-0.012, 5.801, 13.145], [-5.376, 5.87, 13.17], [0.005, 1.432, 13.196], [-5.353, 4.309, 13.151], [-2.681, 4.28, 13.123], [-5.394, 8.58, 13.218], [-0.015, 4.246, 13.13], [-2.68, 4.423, 15.121], [-1.307, 6.615, 15.233], [-3.722, 6.7, 15.243], [-5.593, 8.319, 15.237], [-8.201, 8.606, 15.109], [-5.185, 4.493, 15.134], [-4.372, 10.441, 15.471], [-6.83, 10.802, 15.236], [-1.505, 3.602, 16.958], [-0.155, 5.674, 16.986], [-2.588, 5.971, 17.009], [-5.178, 6.322, 16.91], [-7.166, 7.709, 16.967], [-1.265, 8.232, 17.001], [-3.864, 8.501, 16.913], [-5.848, 9.762, 17.028], [-2.552, 4.619, 18.797], [-1.208, 6.8, 18.797], [-3.559, 7.345, 18.797], [-5.91, 7.89, 18.797], [-8.261, 8.436, 18.797], [-4.903, 5.164, 18.797], [-4.567, 10.072, 18.797], [-6.918, 10.617, 18.797], [-2.048, 3.255, 20.816], [-0.705, 5.437, 20.816], [-3.056, 5.982, 20.816], [-5.406, 6.527, 20.816], [-7.757, 7.072, 20.816], [-1.712, 8.163, 20.816], [-4.063, 8.708, 20.816], [-6.414, 9.254, 20.816]]}, "structure_relaxed_by_DFT": {"cell_angstrom": [[2.687, 4.362, 0.0], [-8.06, 4.362, 0.0], [0.0, 0.0, 26.316]], "elements": ["Be", "Be", "Be", "Be", "O", "O", "O", "O", "Be", "Be", "Be", "Be", "O", "O", "O", "O", "Be", "Be", "Be", "Be", "O", "O", "O", "O", "Be", "Be", "Be", "Be", "O", "O", "O", "O", "Be", "Be", "Be", "Be", "O", "O", "O", "O", "Be", "Be", "Be", "Be", "O", "O", "O", "O", "Be", "Be", "Be", "Be", "O", "O", "O", "O", "Be", "Be", "Be", "Be", "O", "O", "O", "O", "Fe", "Fe", "Fe", "Fe", "Fe", "Fe", "Fe", "Fe", "Fe", "Fe", "Fe", "Fe", "Fe", "Fe", "Fe", "Fe", "Fe", "Fe", "Fe", "Fe", "Fe", "Fe", "Fe", "Fe", "Fe", "Fe", "Fe", "Fe", "Fe", "Fe", "Fe", "Fe"], "positions_angstrom": [[-2.687, 3.52, 5.75], [-0.0, 3.52, 5.75], [-5.374, 3.52, 5.75], [-5.374, 7.883, 5.75], [-2.688, 6.415, 5.5], [-2.688, 2.053, 5.5], [-5.374, 6.415, 5.5], [-0.001, 2.053, 5.5], [-4.031, 5.857, 6.079], [-1.344, 5.857, 6.079], [-6.717, 5.857, 6.079], [-1.344, 1.495, 6.079], [-6.718, 4.211, 6.15], [-4.031, 4.211, 6.15], [1.342, 4.211, 6.15], [-1.344, 4.211, 6.15], [-4.03, 4.408, 7.84], [-1.344, 4.408, 7.84], [-6.717, 4.408, 7.84], [1.343, 4.408, 7.84], [-4.03, 6.016, 7.819], [-1.344, 6.016, 7.819], [-6.717, 6.016, 7.819], [-1.344, 1.653, 7.819], [-2.687, 6.549, 8.544], [-2.687, 2.186, 8.544], [-5.373, 6.549, 8.544], [-0.0, 2.186, 8.544], [-5.373, 3.834, 8.544], [-2.687, 3.834, 8.544], [-5.373, 8.196, 8.544], [-0.0, 3.834, 8.544], [-2.681, 4.376, 10.13], [-0.002, 4.373, 10.13], [-5.368, 4.378, 10.126], [-0.002, 0.012, 10.126], [-2.681, 6.014, 10.136], [-2.685, 1.648, 10.137], [-5.37, 6.014, 10.137], [-0.003, 1.647, 10.135], [-4.023, 6.564, 10.845], [-4.024, 2.199, 10.855], [1.339, 2.189, 10.848], [-1.344, 2.191, 10.858], [-6.715, 3.842, 10.841], [-4.024, 3.84, 10.846], [1.342, 3.831, 10.847], [-1.341, 3.83, 10.854], [-4.008, 3.713, 12.508], [-1.341, 3.694, 12.52], [-6.711, 3.712, 12.496], [1.331, 3.689, 12.501], [-4.014, 6.437, 12.511], [-1.329, 6.436, 12.524], [-6.731, 6.41, 12.516], [-1.345, 2.051, 12.532], [-2.67, 5.845, 13.168], [-0.002, 5.826, 13.185], [-5.366, 5.86, 13.14], [-0.012, 1.448, 13.182], [-5.363, 4.29, 13.127], [-2.671, 4.281, 13.156], [-5.38, 8.601, 13.147], [0.001, 4.257, 13.163], [-2.559, 4.376, 15.248], [-1.236, 6.588, 15.515], [-3.896, 6.518, 15.438], [-5.504, 8.359, 15.183], [-8.082, 8.54, 15.226], [-5.267, 4.319, 15.126], [-4.145, 10.539, 15.513], [-6.733, 10.736, 15.531], [-1.922, 3.297, 17.419], [-0.509, 5.424, 17.419], [-2.863, 5.947, 17.459], [-5.281, 6.525, 17.393], [-7.631, 7.178, 17.447], [-1.576, 8.2, 17.379], [-3.926, 8.685, 17.333], [-6.218, 9.301, 17.396], [-2.365, 4.648, 19.42], [-1.021, 6.829, 19.42], [-3.372, 7.375, 19.42], [-5.723, 7.92, 19.42], [-8.074, 8.465, 19.42], [-4.716, 5.193, 19.42], [-4.38, 10.101, 19.42], [-6.731, 10.646, 19.42], [-1.861, 3.285, 21.438], [-0.518, 5.466, 21.438], [-2.868, 6.011, 21.438], [-5.219, 6.557, 21.438], [-7.57, 7.102, 21.438], [-1.525, 8.192, 21.438], [-3.876, 8.738, 21.438], [-6.227, 9.283, 21.438]]}, "notes_on_the_results": {"warnings": ["The first layer's atoms have moved sideways against one another by 0.6 Å in rms, so that layer has turned or rearranged under the rest of the film, and the results are for that structure. In PET-MAD this placing takes 1.73 J/m² to part, against a median of 1.73 for all 16."]}, "run_times": ["search of a film's placings with PET-MAD (96 atoms): 72 s on 16 vCPUs (AMD EPYC).", "r²SCAN+rVV10 relaxation of a slab, 6 runs (32 to 96 atoms): 44 to 874 s each on 16 vCPUs (AMD EPYC, Intel Xeon).", "r²SCAN+rVV10 levels of a slab (96 atoms): 84 s on 16 vCPUs (AMD EPYC)."]}